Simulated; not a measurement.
{"formula": "BaMg2Sb2", "space_group": "P-3m1", "property": "point defect", "of": {"defect": "interstitial Mg"}, "method": {"name": "DD-RSH-CAM supercell at one k-point, with the atoms held where r²SCAN+rVV10 left them after a search in PBEsol, and corrected for its size", "program": "VASP 6.6.1, with our DFT code for the band gap and the permittivities, and pydefect 0.10.1 for the correction"}, "notes": ["Charges from +2 to 0 were calculated, in a supercell of 50 atoms whose images lie 11.6 Å apart. There, at one mean-value k-point, away from Γ, VASP relaxed six defect structures with PBEsol, and then, with r²SCAN+rVV10, the best at each charge that the defect held. A relaxation stops, often at its first step in the second functional, once it is predicted to gain under 4 meV more in the first or 8 meV in the second, and that gain is counted. One that runs out of steps may have up to 50 meV left. The size correction (after Kumagai and Oba) uses a static permittivity of 13.7 to 15.5 by axis.", "Only its likeliest places were calculated, so a lower one may have been missed. Only the nearest neighbours are listed, so longer bonds may be left out.", "The remaining notes are on the crystal's structure and ground state.", "Without spin–orbit coupling, a narrow gap in r²SCAN+rVV10 of a compound of Sb, Te, Hg or Tl can be too wide as well as too narrow.", "With spin–orbit coupling a gap in r²SCAN+rVV10 is usually too narrow, so it needn't be nearer the real one than the gap without."], "caution": "Some of these results are doubtful; see the notes after them.", "values": {"host_band_gap_eV": 1.46, "stable_charges": [2, 1, 0], "further_charges_may_be_stable": true, "transition_levels": [{"charges": "+2/+1", "above_valence_band_eV": null, "below_conduction_band_eV": null}, {"charges": "+1/0", "above_valence_band_eV": null, "below_conduction_band_eV": null}]}, "structure": {"cell": {"a": 4.773, "c": 8.145}, "sites": [["Ba", "1a", 0, 0, 0], ["Mg", "2d", "1/3", "2/3", 0.3764], ["Sb", "2d", "1/3", "2/3", 0.7316]], "relaxed_in": "r²SCAN+rVV10", "starting_structure": "a measured one from the Crystallography Open Database"}, "ground_state": {"method": "r²SCAN+rVV10", "program": "our DFT code", "energy_above_hull_meV_per_atom": 0, "magnetic_order": "none"}, "notes_on_the_results": {"notes": ["VASP then ran DD-RSH-CAM on two of the defect's structures and on the perfect cell, with the atoms held. Those are the states that were stable in r²SCAN or might become so, and the hybrid hasn't tested any other charge. The valence-band top is the perfect cell's highest level, moved by r²SCAN's step from its k-point to the true top, and the gap of 1.5 eV is DD-RSH-CAM's by our DFT code. These values leave out spin–orbit coupling, which narrows the ground state's gap by 0.21 eV. DD-RSH-CAM's share of exact exchange falls from 100% at short range to 11% at long range, which is the inverse of the crystal's electronic permittivity, and is half way between at 0.4 Å.", "A carrier is widely spread in the hybrid. In so small a cell its exchange with itself and the size correction then make its level too deep, so that isn't settled.", "As the Fermi level rises through the gap, the defect's charge goes from +2 to +1, then 0. (+2/+1) isn't settled, and came out 1.03 eV above the valence-band top and 0.42 eV below the conduction-band bottom. (+1/0) isn't settled: at a charge of 0, a further electron may well be held like the one before it, but this method can't show by how much. It isn't known whether the defect can turn negative.", "Counting from the valence-band top, the study from r²SCAN+rVV10's energies, in HSE06's gap of 1.4 eV, has (+2/+1) shallow, about 0.091 eV from the conduction-band bottom by a hydrogen-like model; (+1/0) shallow, about 0.023 eV from the conduction-band bottom by a hydrogen-like model.", "At a charge of +2, it has 6 Mg at 3.12 Å, 6 Sb at 3.19 to 3.25 Å and 2 Ba at 4.10 to 4.14 Å. At a charge of +1, with one unpaired electron, it has 6 Mg at 3.11 Å, 6 Sb at 3.23 to 3.26 Å and 2 Ba at 4.09 Å.", "At a charge of +1 a carrier has a wide orbital, which in so small a cell gains up to 0.18 eV too much by exchange with itself, so it may be bound that much less.", "The remaining notes are on the crystal's structure and ground state.", "Learned potentials relaxed some other structures of this formula and put them higher, and DFT didn't calculate them, so one may still be lower."], "on_the_method": {"known_error": "This sort of defect wasn't checked systematically, but donors' levels deeper than 0.1 eV were 0.4 eV from measured ones on average, and anion vacancies' 0.2 eV."}}, "run_times": {"this_property": ["Our DFT code, r²SCAN DFPT permittivity and Born charges with their ground state (5 atoms, 144 k-points, 726-point k-mesh for the density and further k-points of its own for the field's response): 1.8 min on 4 vCPUs (AMD EPYC).", "Our DFT code, RPA@r²SCAN dielectric matrix at one q-point with its ground state (5 atoms, 4 k-points, 670 empty bands, 150 eV screening cutoff): 7 s on 16 vCPUs (AMD EPYC).", "Our DFT code, DD-RSH-CAM single point (5 atoms, 144 k-points): 36 s on 16 vCPUs (AMD EPYC).", "Our DFT code, DD-RSH-CAM's screened stand-in single point with band energies (5 atoms, 144 k-points, bands at 2 k-points): 62 s on 16 vCPUs (AMD EPYC).", "Our DFT code, r²SCAN single point, 2 runs (5 atoms): 6 s (75 k-points) and 9 s (288 k-points) on 4 vCPUs.", "Our DFT code, r²SCAN single point with band energies, 3 runs (5 atoms, 75 k-points): from 7 s (bands at 18 k-points) to 12 s (bands at 68 k-points) on 4 vCPUs (AMD EPYC), summing to 30 s.", "Our DFT code, HSE06 single point with band energies (5 atoms, 144 k-points, bands at 2 k-points): 50 s on 16 vCPUs (AMD EPYC).", "Our DFT code, r²SCAN single point with band energies (5 atoms, 144 k-points, bands at 4 k-points): 7 s on 4 vCPUs (AMD EPYC).", "Our DFT code, r²SCAN DFPT Γ-point phonons, permittivity and Born charges with their ground state (5 atoms, 144 k-points, 405-point k-mesh for the density and further k-points of its own for the field's response): 33 s on 16 vCPUs (AMD EPYC).", "pydefect, finite-size charge corrections, 7 runs: 2 to 3 s each on 4 vCPUs, summing to 17 s.", "Its runs, timed or not, include those on the perfect crystal, and the semilocal search for the defect's structures."]}}